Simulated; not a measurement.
{"formula": "Mg3Pd7As4", "space_group": "C2/m", "property": "optical response and colour of a metal", "method": {"name": "r²SCAN", "program": "dft", "known_error": "In our tests on 21 metals, its reflectance near 633 nm missed the measured one by 4 percentage points in the median, but by 19 to 28 in copper, TiN and AuAl₂, and in an earlier test by 38 in VN."}, "notes": ["The spectrum is that of independent particles, without local fields or spin–orbit coupling. The free electrons' damping isn't calculated, but taken as 0.1 eV. The transitions between bands are smeared by 0.1 eV, and their lifetimes, which would smooth peaks and dips, are left out.", "A reflectance is a flat surface's at normal incidence, and the colour is that of its mirror reflection in daylight. They and ε are means over polarisations. The film is free-standing and has that mean ε, and the sunlight is AM1.5G. The sphere is far smaller than the wavelength, and a value for a range is a mean over photon energy.", "The lowest plasmon is taken as the first energy at which ε₁ rises through zero with an ε₂ under 2, or under 5 if that zero is sharp. The strongest peak of energy loss can lie far higher. Over 8 eV ε₁ often grazes zero, so the plasmon can be many eV wide, and another zero could have counted. Its energy hasn't been tested against measurement."], "structure": {"cell": {"a": 14.281, "b": 4.2, "c": 8.513, "beta": 114.3}, "sites": [["Mg", "2a", 0, 0, 0], ["Mg", "4i", 0.3616, 0, 0.3771], ["Pd", "2c", 0, 0, 0.5], ["Pd", "4i", 0.1424, 0, 0.8538], ["Pd", "4i", 0.2693, 0, 0.6405], ["Pd", "4i", 0.4934, 0, 0.7618], ["As", "4i", 0.1168, 0, 0.3539], ["As", "4i", 0.3335, 0, 0.9661]], "relaxed_in": "r²SCAN", "starting_structure": "a calculated one from the Alexandria database"}, "values": {"unscreened_plasma_energy_of_free_electrons_eV": 3.37, "least_unscreened_plasma_energy_over_polarisations_eV": 2.23, "polarisation_of_plasmon_and_onset": "in the direction in which the crystal conducts best", "lowest_plasmon_eV": 15.54, "interband_onset_eV": null, "reflectance_percent": {"450 nm": 47, "550 nm": 49, "633 nm": 57, "650 nm": 57}, "permittivity_at_633_nm": {"ε1": -3.9, "ε2": 18}, "interband_ε2": {"0.5 eV": 57, "0.75 eV": 36, "1 eV": 29, "1.25 eV": 24, "1.5 eV": 21, "2 eV": 17, "3 eV": 10, "5 eV": 7.7}, "plasmonic_quality_−ε1/ε2_at_633_nm": 0.21, "colour_CIELAB": {"L*": 77, "a*": 4, "b*": 4, "C*": 6}, "sunlight_absorbed_by_an_opaque_piece_percent": 44, "daylight_through_a_10_nm_film_percent": 30, "width_of_hyperbolic_range_eV": 0.0, "absorption_of_a_small_sphere_in_water_um2_per_um3": {"400 to 700 nm": 19, "700 to 1350 nm": 5.8}, "mean_interband_ε2_from_800_to_2500_nm": 31}, "ground_state": {"method": "r²SCAN", "program": "dft", "energy_above_hull_meV_per_atom": 43, "magnetic_order": "none"}, "notes_on_the_results": {"notes": ["The free electrons' plasma energy is 3.37 eV (4.1 along b, 3.5 at 54° from a and 2.2 at 30° from c). The plasmon is given for light polarised in the direction in which the crystal conducts best. That polarisation's ε₁ first rises through zero at 3.06 eV, but with an ε₂ of 9.1 that is too damped to count as a plasmon. The lowest zero that is sharp, or has little loss, is the plasmon at 15.54 eV.", "For light polarised in the direction in which the crystal conducts best, the ε₂ of the transitions between bands is already over 1 at 0.3 eV, the lowest energy that is looked at, so no onset is given. A clear window, in which it stays under 1 just above the plasmon, is looked for only where the plasmon lies under 5 eV.", "At 633 nm, depending on the polarisation, the reflectance runs from 54 to 59%, a contrast of 5 points.", "The absorption of a small sphere of it in water has no strong, clear peak between 0.5 and 5 eV, but rises to 59 μm² per μm³ by 5 eV. The sphere's plasmon needs ε₁ near −3.5 and a small ε₂.", "From 4.21 eV to 6.17 eV, ε₁ is negative for one polarisation and positive for another, and that is the widest of several such stretches. But to count as hyperbolic it has to be larger in size than ε₂ in both, and no such range is 0.05 eV wide. Within that stretch it comes nearest at 4.72 eV, where ε is −1.0 + 8.0i at 45° from a and 1.2 + 8.0i at 21° from c."]}, "run_times": {"this_property": ["r²SCAN single point with independent-particle optics (14 atoms, 288 k-points, 215 bands, k·p interpolation between the k-points): 2.1 min on 16 vCPUs (AMD EPYC)."]}}